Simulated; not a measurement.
{"formula": "MoCo3", "space_group": "P6_3/mmc", "property": "Bader charges", "method": {"name": "r²SCAN, with Bader's analysis of the density", "program": "our DFT code", "known_error": "In our tests on over 100 crystals, our DFT code's and VASP's mean charges of an element differed by 0.01 e in the median, and by about 0.3 e at most, in perchlorates, where our DFT code's match a calculation with all the electrons."}, "notes": ["A Bader charge is not an oxidation state: in a salt it's usually smaller, and in an alloy it also counts how the atoms share the space.", "Our own script averages the atoms' charges, and gives any maximum of the density on a bond between two like atoms of a non-metal or metalloid to those atoms.", "Electrons between the atoms, as in an electride, count as an atom's unless the density has a maximum there.", "The remaining notes are on the crystal's structure and ground state.", "r²SCAN puts the magnetic metals Cr, Fe and Co too low in energy beside many of their compounds, so one that has been made can seem unstable, most of all where that element is among its competing phases.", "A non-collinear magnetic order, of which none was calculated, may be lower.", "r²SCAN can give a metal moments that are too large, or that the real one lacks, and can choose the wrong order."], "caution": "The crystal's structure or ground state is in some doubt; see the notes after the results.", "values": {"mean_charges_e": {"Mo": 0.65, "Co": -0.22}, "mean_basin_volumes_Å3": {"Mo": 13.0, "Co": 11.0}}, "structure": {"cell": {"a": 5.076, "c": 4.132}, "sites": [["Mo", "2c", "1/3", "2/3", 0.25], ["Co", "6h", 0.8374, 0.6748, 0.25]], "relaxed_in": "r²SCAN", "starting_structure": "a measured one from the Crystallography Open Database"}, "ground_state": {"method": "r²SCAN", "program": "our DFT code", "energy_above_hull_meV_per_atom": 102, "magnetic_order": "antiferromagnetic"}, "notes_on_the_results": {"notes": ["The remaining notes are on the crystal's structure and ground state.", "In its magnetic order, a distortion strains the crystal by up to 0.9% and shifts atoms by up to 0.01 Å, which is averaged out in the structure that is given."]}, "run_times": {"this_property": ["Our DFT code, r²SCAN single point with Bader charges (16 atoms, 448 k-points, spin-polarised): 54 s on 16 vCPUs (Intel Xeon)."]}}